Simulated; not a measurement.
{"formula": "CrNb3S6", "space_group": "P6_322", "property": "surface energy and work function", "of": {"face": "(0 0 0 1)", "termination": "half a plane of Cr, with 3 S at 1.48 Å beneath it as cut"}, "method": {"name": "r²SCAN on a slab", "program": "dft", "known_error": "In our r²SCAN tests on four faces of Fe and Ni, work functions were 0.25 to 1.0 eV too low, and Fe's mean surface energy matched measurement; other magnets' are untested."}, "notes": ["Those differ slightly, which adds to the error of any difference between the runs, and can by itself fail a check.", "The slab was started in the crystal's magnetic order, and no other was tried at the face.", "The surface stress is rough: in our test on one face of a metal, it went from 0.8 to 1.9 N/m with the mesh and the thickness.", "The moments are sizes, for each element's outermost atoms, however deep those lie. Each is within a sphere whose radius is about 0.4 of its atom's shortest bond, so a change in that bond at the face changes the value by that alone.", "The cut leaves half of one plane on each side, and a face that ends in a whole plane can have very different values.", "The cut breaks 10.3 Cr–S (2.42 Å) and 3.4 Cr–Nb (3.10 Å) bonds per nm², for the two new faces together.", "The slab is bare and stoichiometric. A learned potential (PET-OMat) chose its cut and starting positions, from which r²SCAN relaxed it. A reconstruction may have been missed, and no other thickness was tried.", "The remaining notes are on the crystal's structure and ground state.", "Without a U, r²SCAN can turn an insulating sulfide or selenide with moments into a metal, as r²SCAN did GaV₄S₈ in our tests, though most such metals had no gap in HSE06 either.", "r²SCAN can give a metal moments that are too large, or that the real one lacks, and can choose the wrong order."], "structure": {"cell": {"a": 5.786, "c": 12.206}, "sites": [["Cr", "2c", "1/3", "2/3", 0.25], ["Nb", "2a", 0, 0, 0], ["Nb", "4f", "1/3", "2/3", 0.5036], ["S", "12i", 0.0035, 0.3349, 0.1288]], "relaxed_in": "r²SCAN", "starting_structure": "a calculated one from the Materials Project", "slab": {"atoms": 40, "thickness_A": 12.2, "surface_cell": {"a": 5.79, "b": 10.02, "gamma": 90.0}}}, "values": {"surface_energy_J_per_m2": 0.76, "work_function_eV": 4.16, "tensile_surface_stress_averaged_over_directions_N_per_m": -0.5, "outer_atoms_move_out_from_slab_middle_A": {"Cr": -0.21}, "moment_within_spheres_of_topmost_atoms_μB": {"Cr": 3.55}, "their_moment_within_spheres_in_the_crystal_μB": {"Cr": 2.84}}, "ground_state": {"method": "r²SCAN", "program": "dft", "energy_above_hull_meV_per_atom": 0, "magnetic_order": "ferromagnetic"}, "notes_on_the_results": {"notes": ["Another cut of this face gives 0.83 J/m², as the mean of its two sides."]}, "run_times": {"this_property": ["The learned potential PET-OMat, first guess at the structure, which DFT may not use (20 atoms): 10 s on 4 vCPUs (Intel Xeon).", "The learned potential PET-OMat, screening and relaxations of candidate slabs, 4 runs: from 46 s (at most 96 atoms, 1 face) to 3.1 min (at most 96 atoms, 8 faces) on 16 vCPUs, summing to 6.5 min.", "r²SCAN relaxation in a fixed cell, 4 runs (spin-polarised, cell with vacuum): from 26 s (20 atoms, 49 k-points, 4 steps) to 3.4 min (60 atoms, 21 k-points, 7 steps) on 16 vCPUs (AMD EPYC), summing to 8.7 min.", "r²SCAN single point, 10 runs (spin-polarised): from 43 s (20 atoms, 100 k-points, cell with vacuum) to 7.7 min (60 atoms, 40 k-points, cell with vacuum) on 16 vCPUs (AMD EPYC), summing to 34 min.", "r²SCAN relaxation in a fixed cell, 2 runs (60 atoms, 21 k-points, spin-polarised, cell with vacuum): 45 min (6 steps) and 79 min (8 steps) on 16 vCPUs (AMD EPYC).", "Together these used 46 vCPU-hours.", "These runs were for 6 cuts of its faces together."]}}